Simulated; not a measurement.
{"formula": "Ba4HgIn", "space_group": "P4/mmm", "property": "Bader charges", "method": {"name": "r²SCAN, with Bader's analysis of the density", "program": "our DFT code", "known_error": "In our tests on over 100 crystals, our DFT code's and VASP's mean charges of an element differed by 0.01 e in the median, and by about 0.3 e at most, in perchlorates, where our DFT code's match a calculation with all the electrons."}, "notes": ["Sites are numbered by element in the order of the structure's list, and are given only where an element's atoms differ by 0.05 e or more.", "A Bader charge is not an oxidation state: in a salt it's usually smaller, and in an alloy it also counts how the atoms share the space.", "Our own script averages the atoms' charges, and gives any maximum of the density on a bond between two like atoms of a non-metal or metalloid to those atoms.", "The values leave out spin–orbit coupling."], "caution": "Some of these results are doubtful; see the notes after them.", "structure": {"cell": {"a": 4.252, "c": 15.653}, "sites": [["Ba", "2g", 0, 0, 0.3705], ["Ba", "2h", 0.5, 0.5, 0.1242], ["Hg", "1a", 0, 0, 0], ["In", "1d", 0.5, 0.5, 0.5]], "relaxed_in": "r²SCAN", "starting_structure": "a calculated one from the Open Quantum Materials Database"}, "values": {"mean_charges_e": null}, "ground_state": {"method": "r²SCAN", "program": "our DFT code", "energy_above_hull_meV_per_atom": 13, "magnetic_order": "ferromagnetic", "kind_of_order_is_decided_in_this_method": false}, "notes_on_the_results": {"notes": ["A run for this analysis departs from the ground state's: a moment differs by 0.25 μB. So one of the two isn't converged, or they are in different states. For that reason its figures, which follow, don't count as the crystal's values.", "Bader charges, in e, as each element's mean: Ba +0.84, Hg −1.71 and In −1.66.", "Where an element's atoms differ, their charges by site are: Ba1 +0.91 and Ba2 +0.78.", "The atoms' regions have mean volumes, in Å³, of: Ba 43.1, Hg 54.6 and In 56.1.", "The remaining notes are on the crystal's structure and ground state.", "The magnetic order is undecided, since the lowest states are too close to rank with confidence. DFT often gives a metal weak moments that the real one lacks, so this one's may not be real."]}, "run_times": {"this_property": ["Our DFT code, r²SCAN single point with Bader charges, 2 runs (6 atoms, 400 k-points, spin-polarised): 2.5 to 5.9 min each on 4 vCPUs (Intel Xeon)."]}}